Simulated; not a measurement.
{"property": "adsorption energy", "adsorbate": "InMe3", "adsorbate_name": "trimethylindium", "adsorbate_formula": "C3H9In", "surface": "bare Mo(110)", "series": ["Adsorption of the compounds MMe3 on bare Mo(110), changing the central atom M", "Adsorption of InMe3 on the close-packed faces of bare metals, changing the metal", "Adsorption of InMe3 on the metals, nitrides and oxides that meet in selective deposition, changing the surface"], "definition": "The energy of the slab with one adsorbate, less those of the relaxed clean slab and the free adsorbate, so that a negative one means binding. It has no zero-point, thermal or spin–orbit term.", "method": "Plane-wave PAW DFT, with a dipole correction and Gaussian smearing of 0.2 eV, extrapolated to none. r²SCAN+rVV10 relaxed the slabs at a cutoff of 570 eV with a Γ-centred 3×3 mesh. rev-vdW-DF2 and vdW-DF2 each relaxed the lowest structure and its references again, with no search of its own (so a looser form may be lower in it) and with the slab scaled to its own lattice, at 510 eV (570 for vdW-DF2). The free adsorbate is in a box, at Γ with 0.01 eV of smearing, relaxed from a conformer that the learned potential OrbMol chose. The DFT code's cutoffs are the middle of a smooth edge, and its single points have its search for lower electronic states. The slab's runs have no spin.", "slab": "The slab was cut from the bulk crystal, with 4 atomic layers. The lowest 2 are held at the bulk's places. Its cell has 64 Mo, and one adsorbate on one side, which is 0.89 per nm².", "search": "The learned potential PET-MAD with D3 and another learned potential proposed poses from 240 starts and 48 further moves. DFT took a few steps in 11 trials, and went on to relax 3. The search was for the whole molecule, and didn't look for its reactions, whose products may lie much lower. Starts were put in contact, so a barrier may lie between the gas and a structure here.", "known_errors": "Against 16 measured energies of NH₃ and small organic molecules on Cu, Ag, Au and Pt, r²SCAN+rVV10 failed our check. It missed them by 0.22 eV on average (31% of their mean), always binding too strongly, and changes between like cases by 0.22 eV (42%). The other methods' errors in the energies were 11% in rev-vdW-DF2, 34% in vdW-DF2 and 55% in RPBE (4 cases). None of those adsorbates had In. Against the RPA on its own structures, on Cu, Ru, Mo and TiN, r²SCAN+rVV10 bound molecules more strongly by 0.42 eV on average (44%, in 38 cases), and atoms and radicals by 0.45 eV (12%, in 17). rev-vdW-DF2 did so by 21% and 13%. In 70 random cases, two searches that were at least as thorough as this one differed by over 0.05 eV in five (by up to 1.2 eV, or about 50%), and in a sixth only one of them found a minimum with the molecule whole. So a lower structure is missed in a few per cent or more. In 25 cases, 1.3 to 2 times the area moved the energy by 0.02 eV on average (1%), and 0.19 at most. On ten metallic faces two more held layers moved CO's and O's energies by 0.06 eV on average (2%), and by 0.13 at most.", "doubts": ["Some of these results are doubtful; see the notes after them."], "adsorption_energy_eV": {"r²SCAN+rVV10": -2.11, "rev-vdW-DF2": -1.84, "vdW-DF2": null}, "why_null": {"vdW-DF2": "It didn't keep this form in that functional. It is split into C2H6In (bonded to the surface's Mo) and CH3 (bonded to the surface's Mo). Within the adsorbate 1 In–C bond opened."}, "agreement": "The 2 functionals agree on the sign. They span 0.27 eV, or 13% of r²SCAN+rVV10's value.", "lower_product_from_another_start": {"about": "So in r²SCAN+rVV10 the whole adsorbate is at best metastable. The barrier to this wasn't calculated and may be high, and other products may lie lower.", "binding": "It is split into CH3In (bonded to the surface's Mo) and 2 × CH3 (bonded to the surface's Mo). Within the adsorbate 2 In–C bonds opened.", "energy_from_the_same_zero_eV": {"r²SCAN+rVV10": -4.39, "rev-vdW-DF2": -4.01, "vdW-DF2": -2.66}}, "in_r²SCAN+rVV10": {"geometry": {"about": "A bond here is a distance within 0.4 Å of the sum of two covalent radii, or 0.3 Å with H.", "binding": "1 of its C is bonded to 1 Mo of the surface; its In is bonded to 3 Mo of the surface; 1 of its H is bonded to 1 Mo of the surface.", "bonds_to_the_surface": {"adsorbate C (which had bonds to 3 H and 1 In) to surface Mo": {"ang": [2.21], "bond_index_ICOBI": [0.54]}, "adsorbate In (which had bonds to 3 C) to surface Mo": {"ang": [2.92, 2.93, 3.19], "bond_index_ICOBI": [0.28, 0.28, 0.23]}, "adsorbate H (which had bonds to 1 C) to surface Mo": {"ang": [2.13], "bond_index_ICOBI": [0.07]}}, "height_of_its_lowest_In_over_the_outermost_Mo_ang": 2.43, "its_most_changed_bonds_free_and_adsorbed_ang": {"In–C": [[2.169, 2.578], [2.169, 2.191], [2.169, 2.19]], "C–H": [[1.092, 1.139], [1.092, 1.09], [1.089, 1.091], [1.091, 1.092]]}, "angles_free_and_adsorbed_deg": {"at its bonded In": [[119.3, 120.0, 120.7], [93.6, 93.9, 114.3]]}, "largest_move_in_the_slab_but_for_H_ang": {"Mo": 0.25}, "shortest_distance_to_its_periodic_images_ang": 6.07}, "parts_of_the_energy_eV": {"straining_the_slab": 0.29, "straining_the_adsorbate": 1.94, "between_its_periodic_images_without_the_slab": -0.01, "joining_the_two_in_those_shapes": -4.33}, "rVV10's_term_within_the_whole_eV": -0.55, "bader_charges_e": {"net_on_the_adsorbate's_atoms": -0.42, "at_its_closest_bonds_before_and_after": {"adsorbate C (which had bonds to 3 H and 1 In)": [-0.38, -0.49], "adsorbate In (which had bonds to 3 C)": [1.23, 0.77], "adsorbate H (which had bonds to 1 C)": [-0.01, -0.04], "surface Mo": [-0.07, 0.29]}}, "dipole_of_the_free_adsorbate_debye": 0.01, "work_function_clean_and_covered_eV": [4.74, 4.49], "d_band_centre_of_the_clean_site_from_the_fermi_level_eV": {"Mo": -0.22}, "structure": {"about": "In Å, from the slab's nearest atom, with z along the outward normal.", "cell_ang": [[10.891, 0.0, 0.0], [-3.63, 10.268, 0.0], [0.0, 0.0, 28.0]], "adsorbate": ["In -1.95 1.38 2.19", "C -0.99 2.97 3.36", "H -0.07 3.32 2.90", "H -0.77 2.55 4.35", "H -1.68 3.80 3.46", "C -3.14 -0.02 3.37", "H -4.15 0.39 3.49", "H -2.66 -0.11 4.34", "H -3.21 -1.00 2.89", "C 0.15 -0.12 2.20", "H 1.00 -0.72 1.74", "H 0.65 0.63 2.82", "H -0.40 -0.83 2.82"], "nearest_atoms_of_the_slab": ["Mo 0.00 0.00 0.00", "Mo 0.90 -2.58 -0.27", "Mo 2.74 0.01 -0.27", "Mo -0.88 2.59 -0.25", "Mo -2.74 -0.03 -0.25", "Mo -3.64 2.58 -0.24", "Mo 1.83 2.59 -0.26", "Mo -4.54 -2.56 -0.25", "Mo 0.91 5.14 -0.25", "Mo 3.63 -2.57 -0.26", "Mo -1.83 -2.58 -0.26"]}}, "as_the_other_functionals_relaxed_it": {"rev-vdW-DF2": {"lattice_longer_by_percent": 0.1, "binding": "1 of its C is bonded to 1 Mo of the surface; its In is bonded to 3 Mo of the surface.", "bond_from_its_C_to_Mo_ang": 2.21}}, "orbital_levels_from_the_vacuum_eV": {"about": "An empty level within 1.2 eV of the vacuum is left out.", "r²SCAN+rVV10": {"free_adsorbate": {"highest_filled": -6.04, "lowest_empty": -1.29}}}, "notes_on_the_results": {"doubts": ["It counts as whole, but has 1 In–C bond stretched by over 18%, and so has gone part of the way to a reaction."]}, "runs_below": "They are those on the slab with its adsorbate, and any that ran out of memory. The references' had like inputs, and are left out with their warnings. The first steps were stopped after six on purpose, which the DFT code can call a failure.", "run_times": ["relaxations with a learned potential, and not DFT (77 atoms): 26 s on one shared H100.", "search for poses with the learned potential PET-MAD-S 1.6.0 and D3 (77 atoms): 1,040 s on 16 vCPUs (AMD EPYC).", "r²SCAN+rVV10 first steps from several poses in the DFT code, 4 runs (77 atoms): 594 to 2,558 s each on 8 vCPUs (AMD EPYC).", "r²SCAN+rVV10 relaxation, 3 runs (77 atoms): 206 to 1,769 s each on 8 vCPUs (AMD EPYC).", "run in the DFT code that needed more memory, 2 runs: 310 to 723 s each on 8 vCPUs (AMD EPYC).", "r²SCAN+rVV10 single point (77 atoms): 802 s on 16 vCPUs (Intel Xeon).", "r²SCAN+rVV10 single point (77 atoms): 692 s on 8 vCPUs (AMD EPYC).", "rev-vdW-DF2 relaxation, 2 runs (77 atoms): 964 to 1,395 s each on 8 vCPUs (AMD EPYC, Intel Xeon).", "rev-vdW-DF2 single point, 2 runs (77 atoms): 152 to 175 s each on 8 vCPUs (AMD EPYC, Intel Xeon).", "vdW-DF2 relaxation, 2 runs (77 atoms): 1,555 to 2,407 s each on 8 vCPUs (AMD EPYC).", "vdW-DF2 single point, 2 runs (77 atoms): 70 to 90 s each on 16 vCPUs (AMD EPYC, Intel Xeon)."]}